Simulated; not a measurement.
{"formula": "FeSi", "space_group": "P2_13", "property": "the elastic constants, and the bulk, shear and Young's moduli, in a hybrid", "method": {"name": "small strains in a hybrid, starting from the crystal as relaxed in r²SCANh", "program": "dft", "run_in": "r²SCANh", "as_run": ["There are no reliable elastic constants in r²SCANh. A cell loses over half of its gap, as it does where the electrons end in another state."], "in_general": "The crystal is strained slightly along each independent direction, in the hybrid that relaxed it and its own magnetic order. Each cell's atoms are relaxed on a coarse k-mesh, and r²SCAN's change of stress on a fine one corrects for that, except in a magnetic or correlated insulator, or where a strain nearly closes r²SCAN's gap. The moduli are Hill's means at 0 K. The DFT code relaxes the crystal and each strained cell's atoms, and gives the stresses. Our own scripts combine them and fit the constants."}, "caution": "Some of these results are doubtful; see the notes after them.", "values": {"bulk_modulus_in_GPa": null, "shear_modulus_in_GPa": null, "Young's_modulus_in_GPa": null}, "structure": {"cell": {"a": 4.464}, "sites": [["Fe", "4a", 0.1103, 0.1103, 0.1103], ["Si", "4a", 0.4042, 0.4042, 0.4042]], "relaxed_in": "r²SCANh", "starting_structure": "a calculated one from the Materials Project"}, "notes_on_the_results": {"notes": ["There are no reliable elastic constants in r²SCANh. A cell loses over half of its gap, as it does where the electrons end in another state.", "A linear fit to the stresses all the same gives, in GPa, C₁₁ = 341, C₁₂ = 94.7, C₄₄ = 136 (atoms relaxed under strains of about 1%, averaged over magnetic domains). Hill's mean of those gives a bulk modulus of 177 GPa and a shear modulus of 131 GPa. These numbers may be far off, and don't count as results."]}, "run_times": {"this_calculation": ["r²SCANh relaxation in a fixed cell for the elastic constants, 9 runs (16 atoms, 64 k-points, spin-polarised): from 18 min (5 steps) to 76 min (6 steps) on 16 vCPUs, summing to 6.2 h."]}}